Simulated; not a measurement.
{"formula": "NaLiAlTi(PO4)3", "space_group": "C2", "property": "electric field gradients and quadrupole couplings", "method": {"name": "r²SCAN", "program": "dft", "known_error": "In our tests on 74 crystals, 83 quadrupole couplings of various elements lay typically 10% from the measured ones, and within 25% four times in five, though small ones can be far off."}, "notes": ["The gradients are for atoms at rest. Vzz is the tensor's principal value of largest size. A coupling is the size of eQVzz/h, for the isotope's tabulated quadrupole moment Q (Stone, IAEA, INDC(NDS)-0833, 2021). A site's number counts its element's sites in the structure's order.", "The remaining notes are on the crystal's structure and ground state.", "In a wide-gap oxide of Ti, V, Nb, Ta, Mo or W, the gap in r²SCAN is typically 0 to 15% below the measured edge of absorption, by our tests."], "caution": "Some of these results are doubtful; see the notes after them.", "values": {"sites": {"Na": {"Vzz_1e21_V_per_m2": -1.74, "asymmetry": 0.51, "isotope": "23Na", "quadrupole_coupling_size_MHz": 4.38, "highest_NQR_line_MHz": 2.29}, "Li": {"Vzz_1e21_V_per_m2": 0.26, "asymmetry": 0.76, "isotope": "7Li", "quadrupole_coupling_size_MHz": 0.249, "highest_NQR_line_MHz": 0.136}, "Al": {"Vzz_1e21_V_per_m2": -0.63, "asymmetry": 0.73, "Vzz_axis": "at 87° to its shortest bond (to O)", "isotope": "27Al", "quadrupole_coupling_size_MHz": 2.22, "highest_NQR_line_MHz": 0.616}, "Ti": {"Vzz_1e21_V_per_m2": 0.69, "asymmetry": 0.76, "isotope": "49Ti", "quadrupole_coupling_size_MHz": 4.1, "highest_NQR_line_MHz": 0.826}, "P1": {"Vzz_1e21_V_per_m2": 0.96, "asymmetry": 0.88}, "P2": {"Vzz_1e21_V_per_m2": -1.6, "asymmetry": 0.91}, "P3": {"Vzz_1e21_V_per_m2": -1.12, "asymmetry": 0.7}, "P4": {"Vzz_1e21_V_per_m2": 0.91, "asymmetry": 0.5}, "O1": {"Vzz_1e21_V_per_m2": 10.8, "asymmetry": 0.05, "isotope": "17O", "quadrupole_coupling_size_MHz": 6.68, "highest_NQR_line_MHz": 2.0}, "O2": {"Vzz_1e21_V_per_m2": 9.45, "asymmetry": 0.12, "isotope": "17O", "quadrupole_coupling_size_MHz": 5.85, "highest_NQR_line_MHz": 1.75}, "O3": {"Vzz_1e21_V_per_m2": 9.63, "asymmetry": 0.16, "isotope": "17O", "quadrupole_coupling_size_MHz": 5.96, "highest_NQR_line_MHz": 1.78}, "O4": {"Vzz_1e21_V_per_m2": 10.2, "asymmetry": 0.04, "isotope": "17O", "quadrupole_coupling_size_MHz": 6.31, "highest_NQR_line_MHz": 1.89}, "O5": {"Vzz_1e21_V_per_m2": 9.93, "asymmetry": 0.24, "isotope": "17O", "quadrupole_coupling_size_MHz": 6.14, "highest_NQR_line_MHz": 1.82}, "O6": {"Vzz_1e21_V_per_m2": 9.12, "asymmetry": 0.16, "isotope": "17O", "quadrupole_coupling_size_MHz": 5.64, "highest_NQR_line_MHz": 1.68}, "O7": {"Vzz_1e21_V_per_m2": 9.18, "asymmetry": 0.22, "isotope": "17O", "quadrupole_coupling_size_MHz": 5.68, "highest_NQR_line_MHz": 1.69}, "O8": {"Vzz_1e21_V_per_m2": 9.96, "asymmetry": 0.18, "isotope": "17O", "quadrupole_coupling_size_MHz": 6.16, "highest_NQR_line_MHz": 1.84}, "O9": {"Vzz_1e21_V_per_m2": 9.32, "asymmetry": 0.18, "isotope": "17O", "quadrupole_coupling_size_MHz": 5.77, "highest_NQR_line_MHz": 1.72}, "O10": {"Vzz_1e21_V_per_m2": 9.86, "asymmetry": 0.43, "isotope": "17O", "quadrupole_coupling_size_MHz": 6.1, "highest_NQR_line_MHz": 1.77}, "O11": {"Vzz_1e21_V_per_m2": 9.17, "asymmetry": 0.26, "isotope": "17O", "quadrupole_coupling_size_MHz": 5.68, "highest_NQR_line_MHz": 1.68}, "O12": {"Vzz_1e21_V_per_m2": 9.1, "asymmetry": 0.26, "isotope": "17O", "quadrupole_coupling_size_MHz": 5.63, "highest_NQR_line_MHz": 1.67}}}, "structure": {"cell": {"a": 14.51, "b": 8.448, "c": 8.712, "beta": 124.03}, "sites": [["Na", "4c", 0.26, -0.0221, 0.2615], ["Li", "4c", 0.2054, 0.3086, 0.0797], ["Al", "4c", 0.1046, 0.0333, 0.8068], ["Ti", "4c", 0.1109, 0.5382, 0.3191], ["P", "2a", 0, 0.2497, 0], ["P", "2b", 0, 0.3064, 0.5], ["P", "4c", 0.1432, 0.8881, 0.5116], ["P", "4c", 0.1462, 0.6862, 0.0045], ["O", "4c", 0.0351, 0.9571, 0.3569], ["O", "4c", 0.0384, 0.6067, 0.8511], ["O", "4c", 0.0667, 0.4145, 0.453], ["O", "4c", 0.0673, 0.1518, 0.9493], ["O", "4c", 0.086, 0.212, 0.6689], ["O", "4c", 0.0896, 0.3553, 0.1589], ["O", "4c", 0.1462, 0.7065, 0.4917], ["O", "4c", 0.1464, 0.8642, 0.9766], ["O", "4c", 0.1625, 0.6615, 0.1927], ["O", "4c", 0.1678, 0.9138, 0.7055], ["O", "4c", 0.2382, 0.9608, 0.5044], ["O", "4c", 0.2421, 0.6116, 0.0006]], "relaxed_in": "r²SCAN", "starting_structure": "a calculated one from the Alexandria database"}, "ground_state": {"method": "r²SCAN", "program": "dft", "energy_above_hull_meV_per_atom": 14, "magnetic_order": "none"}, "notes_on_the_results": {"notes": ["By Löwdin's projections, Al's p orbital along the axis of Vzz holds 0.42 electrons, and the two across it 0.41 each on average. These counts move charge from anions to cations, so they compare only between sites with like neighbours, and to about 0.03 electron. In our tests an imbalance of under 0.2 electron followed the gradient poorly.", "Where the asymmetry is near 1, Vzz's sign and axis say little."]}, "run_times": {"this_property": ["r²SCAN single point with electric field gradients (38 atoms, 96 k-points): 11 s on 16 vCPUs (AMD EPYC).", "r²SCAN single point (38 atoms, 96 k-points): 58 s on 16 vCPUs (Intel Xeon).", "Together these used 18 vCPU-minutes."]}}